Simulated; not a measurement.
{"formula": "Eu2ThH8", "space_group": "Immm", "property": "electric field gradients and quadrupole couplings", "method": {"name": "r²SCAN", "program": "dft", "known_error": "In our tests on 74 crystals, none a known magnet or with a U, 83 quadrupole couplings lay typically 10% from the measured ones, but small ones can be far off, and in four salts with nearly degenerate d orbitals Fe's Mössbauer splittings were mostly 1.6 to 3 times too large."}, "notes": ["The gradients are for atoms at rest. Vzz is the tensor's principal value of largest size. A coupling is the size of eQVzz/h, for the isotope's tabulated quadrupole moment Q (Stone, IAEA, INDC(NDS)-0833, 2021). A site's number counts its element's sites in the structure's order.", "Spin–orbit coupling is left out, which can move the gradients at and beside Eu and Th. In our tests it moved some heavy elements' by next to nothing, and Bi's in Bi₂Se₃ by over half.", "We haven't compared a gradient at Eu with measurement, so the known error doesn't cover it.", "We haven't compared a gradient at Th with measurement, so the known error doesn't cover it.", "The gradients are those of the magnetic state, whose order, uneven filling of the orbitals or slight distortion can give a site a gradient or an asymmetry that the structure's symmetry forbids. Where it makes a site's atoms differ, the largest is given. An NQR line leaves out the hyperfine field of that order, which would split it.", "Our tests had no ²H.", "The remaining notes are on the crystal's structure and ground state.", "r²SCAN can make the volume of a compound of divalent Eu 5% too small.", "r²SCAN puts europium's filled 4f states too high, so the real gap may be much wider than r²SCAN's.", "The ground state's two gaps alone don't show whether spin–orbit coupling has inverted the bands.", "r²SCAN can choose the wrong magnetic order, or give one to a crystal that really has none."], "values": {"sites": {"Eu": {"Vzz_1e21_V_per_m2": 4.48, "asymmetry": 0.19, "Vzz_axis": "along c", "isotope": "151Eu", "quadrupole_coupling_size_MHz": 97.7, "highest_NQR_line_MHz": 29.1}, "Th": {"Vzz_1e21_V_per_m2": -6.9, "asymmetry": 0.27, "isotope": "229Th", "quadrupole_coupling_size_MHz": 519, "highest_NQR_line_MHz": 153}, "H1": {"Vzz_1e21_V_per_m2": -0.074, "asymmetry": 0.13, "isotope": "2H", "quadrupole_coupling_size_MHz": 0.0051, "highest_NQR_line_MHz": 0.004}, "H2": {"Vzz_1e21_V_per_m2": -0.192, "asymmetry": 0.33, "isotope": "2H", "quadrupole_coupling_size_MHz": 0.013, "highest_NQR_line_MHz": 0.011}, "H3": {"Vzz_1e21_V_per_m2": 0.24, "asymmetry": 0.55, "isotope": "2H", "quadrupole_coupling_size_MHz": 0.017, "highest_NQR_line_MHz": 0.015}}}, "structure": {"cell": {"a": 3.768, "b": 5.744, "c": 11.507}, "sites": [["Eu", "4i", 0, 0, 0.3223], ["Th", "2a", 0, 0, 0], ["H", "4h", 0, 0.2345, 0.5], ["H", "4j", 0.5, 0, 0.1443], ["H", "8l", 0, 0.2599, 0.1522]], "relaxed_in": "r²SCAN", "starting_structure": "a guess, made by putting other elements into another crystal's structure, and relaxing or resizing it with learned potentials"}, "ground_state": {"method": "r²SCAN", "program": "dft", "energy_above_hull_meV_per_atom": 0, "magnetic_order": "antiferromagnetic"}, "run_times": {"this_property": ["r²SCAN single point with electric field gradients (22 atoms, 324 k-points, spin-polarised): 49 s on 16 vCPUs (Intel Xeon)."]}}